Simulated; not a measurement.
{"step": "Cu(acac)2* + O* → Cu(acac)* + CH3C(O)2CHC(CH3)O*", "abbreviations": {"acac": "acetylacetonate, C5H7O2"}, "face": "Cu(111)", "about": "Part of a network of reactions for the thermal atomic layer deposition of Cu on itself. The slab was cut from the crystal at rev-vdW-DF2's lattice (a = 3.608 Å), and is 6.2 Å thick, with its lowest 50% of atoms held. In rev-vdW-DF2's tests of this slab with Cl, CO and an adatom, a finer k-mesh than the energies' moved an energy of adsorption by up to 0.02 eV (1.4%), a wider cell (where the site was the same) by 0.03 eV (2.2%), and more held layers by 0.04 eV (3.0%), where the percentages are of those energies' mean size.", "method": "Plane-wave PAW DFT in our DFT code. rev-vdW-DF2 made the structures and vibrations, from starts that learned potentials proposed, and r²SCAN+rVV10, optB88-vdW and RPBE are single points on those structures. optB88-vdW is close kin to rev-vdW-DF2, so their agreement shows little, and RPBE has no dispersion, so it binds large fragments too weakly. A star marks what is adsorbed. Each fragment is alone in its cell on a clean face, where a film that grows is crowded and rough. Energies are electronic, with no zero-point energy unless they say so. The slab is Cu100, with its lowest 50 atoms held, in a cell of 1.41 nm² by 25 Å, with a dipole correction. Its k-mesh is 2×2 shifted for structures and 3×3 shifted for energies, which are extrapolated from a Gaussian smearing of 0.2 eV. Each energy had a search for lower electronic states. rev-vdW-DF2's also tested for a magnet, and the other methods have spin only where it found one. Wavenumbers are with the slab held still, so by the reduced mass the stretch of a bond to one of its atoms is too low, by up to about half where that atom is much the lighter. Reactants and products are each at their lowest found, and apart, from runs that aren't among those timed here. For a metal complex that any cycle doses, a whole silane, H2, O2, O3 and N2O, that is only among the forms in which it lands from the gas. Atoms count as bonded within 1.22 times the sum of their covalent radii plus 0.1 Å, and hollows of different stacking aren't told apart.", "search": "The learned potential PET-MAD began 32 scans, and refined the lowest, which it also tried at 24 other places. Another learned potential climbed from 32 copies of the lowest tops. DFT tried 2 of the lowest paths, and a lower one may exist. Moves between sites and conformers are taken to be faster than the step. One calculator jumped between all these structures, which is the likely cause of any warning on its trajectory's energy.", "known_errors": ["Against 15 barriers of small molecules on Ru, Rh, Ir and NiAl, derived from measurements (three are those of functionals that match molecular beams, one of them RPBE), the mean absolute error was 0.41 eV (46% of the mean size) in rev-vdW-DF2, 0.50 (55%) in r²SCAN+rVV10, 0.35 (39%) in optB88-vdW and 0.16 (18%) in RPBE. On average rev-vdW-DF2 put the 7 from the gas 0.56 eV (77%) too low, the 5 splittings on the surface 0.29 eV (31%) too low and the 3 recombinations 0.28 eV (22%) too high. In rev-vdW-DF2, 29 differences between them of over 0.2 eV (0.87 on average) were 58% off, and 86% had the right sign. So rev-vdW-DF2 missed our pass mark (0.2 eV and 25%, with differences under 50% off and 85% right in sign). RPBE met it. Trends between faces are barely tested. No measured case had a halogen, a precursor or a large ligand, or was on Mo or a silicide.", "In all 26 whole reactions that were checked against tabulated enthalpies (of metal halides, carbonyls and RuO₄), all four methods put the way from the gaseous precursor to the film too far uphill, by a mean 1.6 to 1.9 eV a molecule (47% to 57% of the mean size). Their spread doesn't show this error, and how it's shared among the steps is unknown.", "A random 162 steps were searched again on PET-MAD alone, about three times as hard and from another seed. In rev-vdW-DF2 its top was over 0.1 eV lower (about 14% of a typical barrier) in 24, and that much higher in 11. Only 10 of the lower ones were converged saddles that lead to the products, and those were at most 0.5 eV lower.", "As a test of the program alone, VASP made r²SCAN+rVV10 single points on the same structures for 1099 steps of smaller fragments without spin. Its barriers differed from our DFT code's by a mean 0.004 eV (0.6% of their mean size), and by at most 0.03."], "outcome": "The top is a saddle that was converged on DFT's forces, with a negative curvature along its mode. DFT relaxations from its two sides gave the structures before and after it. Those could stop at 0.05 eV/Å, so either may be a shelf and no true minimum. It's the highest point of a path of several stages, not all of which DFT followed.", "top_above_the_reactants_eV": {"rev-vdW-DF2": 0.78, "r²SCAN+rVV10": 0.74, "optB88-vdW": 0.85, "RPBE": 1.21, "range": "0.47 eV, 53% of their mean size (0.11 eV without RPBE)"}, "reaction_energy_eV": {"rev-vdW-DF2": 0.25, "r²SCAN+rVV10": 0.21, "optB88-vdW": 0.35, "RPBE": 0.08, "range": "0.27 eV, 121% of their mean size (0.14 eV without RPBE)", "signs": "agree"}, "rates": {"about": "By transition-state theory, at kT/h over the highest in free energy of the top and the two sides, with no tunnelling, diffusion or count of equivalent paths. Where two fragments meet, a constant is per site, and is to be multiplied by both coverages. The adsorbate's atoms vibrate harmonically on a rigid slab, with imaginary modes and those under 50 cm⁻¹ raised to that, which understates the entropy of what is loosely bound.", "°C": [200, 300, 400], "forward": {"rev-vdW-DF2_zero_point_change_to_the_top_eV": 0.0, "rev-vdW-DF2_prefactor_over_the_top_at_300_°C_per_s": "5.3e+10", "log10_rate_constant_per_s": {"rev-vdW-DF2": [2.5, 3.9, 4.9], "r²SCAN+rVV10": [3.0, 4.3, 5.2], "optB88-vdW": [1.7, 3.3, 4.3], "RPBE": [-2.0, 0.2, 1.7], "range": [5.0, 4.1, 3.5], "range_without_RPBE": [1.3, 1.0, 0.9]}}, "backward": {"rev-vdW-DF2_zero_point_change_to_the_top_eV": -0.05, "rev-vdW-DF2_prefactor_over_the_top_at_300_°C_per_s": "1.0e+12", "log10_rate_constant_per_s": {"rev-vdW-DF2": [6.9, 7.8, 8.5], "r²SCAN+rVV10": [7.0, 7.9, 8.5], "optB88-vdW": [7.2, 8.1, 8.7], "RPBE": [0.5, 2.5, 4.0], "range": [6.7, 5.6, 4.7], "range_without_RPBE": [0.3, 0.3, 0.2]}}}, "in_rev-vdW-DF2": {"apart": {"Cu(acac)2*": "Cu to 3 Cu; O to 2 Cu; C to 1 Cu", "O*": "O to 3 Cu", "Cu(acac)*": "Cu to 3 Cu; O to 1 Cu", "CH3C(O)2CHC(CH3)O*": "O to 3 Cu; O to 2 Cu (×2)"}, "along_the_path": {"before": {"eV_against_the_top_on_the_structures_mesh": -0.44, "parting_Cu1–O15_Å": 1.92, "forming_C6–O30_Å": 1.43, "bonded": "Cu to 2 Cu; O to 2 Cu (×2); C to 1 Cu (×2)"}, "top": {"eV_against_the_top_on_the_structures_mesh": 0.0, "parting_Cu1–O15_Å": 2.85, "forming_C6–O30_Å": 1.44, "bonded": "Cu to 3 Cu; O to 2 Cu (×3); C to 1 Cu (×2)"}, "after": {"eV_against_the_top_on_the_structures_mesh": -0.21, "parting_Cu1–O15_Å": 4.57, "forming_C6–O30_Å": 1.44, "bonded": "Cu to 3 Cu; O to 2 Cu (×3); C to 1 Cu (×3)"}}, "at_the_top": {"bonds_to_the_slab_Å": {"Cu1–Cu(s)": [2.31, 2.51, 2.76], "O7–Cu(s)": [1.95, 2.04], "C8–Cu(s)": [2.34], "C10–Cu(s)": [2.32], "O15–Cu(s)": [2.1, 2.22], "O30–Cu(s)": [2.0, 2.06]}, "own_bonds_Å": {"C2–C6": 1.53, "C6–O7": 1.41, "C6–C8": 1.55, "C8–C10": 1.41, "C10–C11": 1.51, "C10–O15": 1.32, "C16–C20": 1.51, "Cu1–O21": 2.07, "C20–O21": 1.27, "C20–C22": 1.44, "C22–C24": 1.44, "C24–C25": 1.51, "Cu1–O29": 2.02, "C24–O29": 1.26, "C6–O30": 1.44}, "bader_charge_e": -1.72, "bader_charges_e": {"Cu1": 0.51, "C2": 0.04, "C6": 0.96, "O7": -1.06, "C8": -0.16, "C10": 0.62, "C11": 0.01, "O15": -1.11, "C16": -0.0, "C20": 0.82, "O21": -1.13, "C22": -0.16, "C24": 0.82, "C25": -0.01, "O29": -1.12, "O30": -1.04}, "work_function_eV": {"clean": 5.04, "with_it": 4.36}, "d_band_centre_of_the_bonded_atoms_when_clean_eV": -2.45, "largest_move_of_a_slab_atom_Å": 0.23, "wavenumbers_cm-1": "39i 39 57 77 79 88 89 100 116 121 127 134 140 149 159 173 178 184 186 202 210 236 247 253 295 359 380 384 404 410 479 520 525 527 535 571 606 638 647 759 792 805 866 892 899 904 910 975 982 989 992 994 1001 1034 1051 1100 1163 1171 1207 1305 1329 1333 1335 1342 1364 1381 1402 1403 1409 1419 1420 1423 1424 1425 1467 1525 2922 2927 2930 2946 2982 2990 2995 3023 3025 3026 3026 3030 3040 3051", "structure_Å": "Cu1 0.00 0.00 1.91; C2 0.68 5.94 3.61; H3 1.52 6.43 4.12; H4 -0.18 6.63 3.60; H5 0.41 5.02 4.14; C6 1.05 5.62 2.15; O7 -0.07 5.01 1.55; C8 2.29 4.70 2.12; H9 3.16 5.18 2.58; C10 2.27 3.29 2.28; C11 3.33 2.59 3.07; H12 3.56 1.60 2.64; H13 2.94 2.40 4.09; H14 4.25 3.19 3.16; O15 1.27 2.55 1.84; C16 3.55 -2.00 3.32; H17 4.26 -1.24 2.95; H18 3.88 -3.00 3.01; H19 3.56 -1.96 4.42; C20 2.15 -1.69 2.85; O21 1.82 -0.47 2.78; C22 1.27 -2.79 2.58; H23 1.69 -3.78 2.78; C24 -0.14 -2.67 2.88; C25 -0.88 -3.91 3.33; H26 -1.94 -3.82 3.08; H27 -0.79 -3.99 4.43; H28 -0.45 -4.82 2.88; O29 -0.80 -1.59 2.87; O30 1.39 6.86 1.50; Cu(s) 1.63 1.37 0.14; Cu(s) 0.42 -0.84 -0.21; Cu(s) -0.94 1.36 0.01; Cu(s) 0.29 3.58 0.14; Cu(s) -0.98 5.86 0.04; Cu(s) 3.02 3.71 0.13; Cu(s) 1.83 5.87 -0.18; Cu(s) 0.38 8.03 0.14"}}, "notes": ["Whatever has over nine atoms other than H is in a wider cell than the rest. Each energy is taken against its own cell's clean slab."], "run_times": ["a search for a fragment's poses with the learned potential PET-MAD (129 atoms): 3,281 s on 16 vCPUs (AMD EPYC).", "a search for a step's saddles with the learned potential PET-MAD (130 atoms): 4,653 s on 16 vCPUs (Intel Xeon).", "rev-vdW-DF2 search for a saddle and its ends in our DFT code, with the learned potential PET-MAD choosing the steps, 2 runs (130 atoms): 4,515 to 7,941 s each on 16 vCPUs (Intel Xeon).", "rev-vdW-DF2 relaxation of a slab in our DFT code (100 atoms): 52 s on 16 vCPUs (AMD EPYC).", "rev-vdW-DF2 single point on a slab in our DFT code, with a search for lower electronic states, 2 runs (100 atoms): 39 to 812 s each on 16 vCPUs (AMD EPYC, Intel Xeon).", "r²SCAN+rVV10 single point on a slab in our DFT code, with a search for lower electronic states, 2 runs (100 to 130 atoms): 264 to 713 s each on 16 vCPUs (AMD EPYC, Intel Xeon).", "optB88-vdW single point on a slab in our DFT code, with a search for lower electronic states, 2 runs (100 to 130 atoms): 194 to 237 s each on 16 vCPUs (Intel Xeon).", "RPBE single point on a slab in our DFT code, with a search for lower electronic states, 2 runs (100 to 130 atoms): 97 to 118 s each on 16 vCPUs (AMD EPYC, Intel Xeon).", "searches for saddles and their ends with a learned potential, and not DFT (130 atoms): 33 s on one shared H100.", "a run of our DFT code that needed more memory (130 atoms): 689 s on 16 vCPUs (AMD EPYC).", "rev-vdW-DF2 single point on a slab in our DFT code, with a search for lower electronic states (130 atoms): 1,340 s on 32 vCPUs (Intel Xeon).", "rev-vdW-DF2 force constants of an adsorbate by finite differences in our DFT code, 5 runs (130 atoms): 1,404 to 4,704 s each on 16 vCPUs (AMD EPYC, Intel Xeon)."]}